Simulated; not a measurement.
{"formula": "EuBr3·6H2O", "space_group": "P2/c", "property": "Bader charges", "method": {"name": "r²SCAN+rVV10, with Bader's analysis of the density", "program": "our DFT code", "known_error": "In our tests on over 100 crystals, our DFT code's and VASP's mean charges of an element differed by 0.01 e in the median, and by about 0.3 e at most, in perchlorates, where our DFT code's match a calculation with all the electrons."}, "notes": ["A Bader charge is not an oxidation state: in a salt it's usually smaller, and in an alloy it also counts how the atoms share the space.", "Our own script averages the atoms' charges, and gives any maximum of the density on a bond between two like atoms of a non-metal or metalloid to those atoms.", "The remaining notes are on the crystal's structure and ground state.", "r²SCAN puts Eu's filled 4f levels too high, which narrows the gap of a compound of divalent Eu or closes it, and its volume can be 5% too small. It also binds trivalent Eu too weakly, by about 0.6 eV for each Eu atom beyond its usual error, in our test against measurement.", "Beside the open 4f shell of trivalent Ce, Eu or Yb, the gap in r²SCAN+rVV10 usually opens at the 4f levels, and was 4 to 8 times too narrow in our tests on five oxides.", "r²SCAN+rVV10 can choose the wrong magnetic order, or give one to a crystal that really has none."], "caution": "The crystal's structure or ground state is in some doubt; see the notes after the results.", "values": {"mean_charges_e": {"Eu": 2.18, "O": -1.24, "H": 0.61, "Br": -0.69}, "mean_basin_volumes_Å3": {"Eu": 15.4, "O": 17.6, "H": 2.2, "Br": 40.1}}, "structure": {"cell": {"a": 8.026, "b": 6.736, "c": 12.452, "beta": 127.16}, "sites": [["Eu", "2e", 0, 0.169, 0.25], ["O", "4g", 0.0524, 0.4251, 0.1404], ["O", "4g", 0.2739, 0.0715, 0.2306], ["O", "4g", 0.3285, 0.3148, 0.434], ["H", "4g", 0.0322, 0.4536, 0.8908], ["H", "4g", 0.1935, 0.4707, 0.1778], ["H", "4g", 0.2532, 0.1018, 0.1463], ["H", "4g", 0.3319, 0.0622, 0.7535], ["H", "4g", 0.3667, 0.3408, 0.5235], ["H", "4g", 0.4563, 0.2642, 0.4509], ["Br", "2f", 0.5, 0.6355, 0.25], ["Br", "4g", 0.2002, 0.1595, 0.9469]], "relaxed_in": "r²SCAN+rVV10", "starting_structure": "a measured one from the Crystallography Open Database"}, "ground_state": {"method": "r²SCAN+rVV10", "program": "our DFT code", "energy_above_hull_meV_per_atom": 0, "magnetic_order": "ferromagnetic", "kind_of_order_is_decided_in_this_method": false}, "notes_on_the_results": {"notes": ["The remaining notes are on the crystal's structure and ground state.", "Its Eu has a moment of about 6 μB, which marks it as trivalent, or nearly so. The real trivalent ion has no moment in its ground state, since its orbital moment, which is left out here, cancels its spin. r²SCAN+rVV10 also puts its one empty majority-spin 4f level at or just above the Fermi level, which closes any real gap or makes it far too narrow.", "The magnetic order is undecided, since the lowest states are too close to rank with confidence."]}, "run_times": {"this_property": ["Our DFT code, r²SCAN+rVV10 single point with Bader charges (44 atoms, 72 k-points, spin-polarised): 2.9 min on 16 vCPUs (Intel Xeon)."]}}